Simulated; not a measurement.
{"property": "hyperfine couplings of a paramagnetic defect, as ESR and ENDOR would see them", "host": "α-quartz SiO₂", "formula": "SiO2", "defect": "N on a site of O", "symbol": "N_O", "charge": 1, "spin_S": "1", "method": "Every coupling is calculated by DFT, and not measured, in the plane-wave PAW program VASP 6.6.1 (a patched build), with the tensors as in Szász, Hornos, Marsman and Gali (Phys. Rev. B 88, 075202). Each is under its method's name: the screened hybrid HSE06; DD-PBE0, an unscreened hybrid with a share of 1/ε∞ = 0.417 of exact exchange (with ε∞ from r²SCAN in our DFT code); the meta-GGA r²SCAN; or the GGA PBEsol. With less exact exchange a trapped carrier tends to spread further. The cell has 144 sites, on r²SCAN's lattice from our DFT code, with the Γ point alone, a cutoff of 400 eV and the PAW files N, O and Si_GW. The starting structure and the spin came from an earlier search over sites, shapes and spins, in r²SCAN and HSE06 in our DFT code. HSE06 relaxed it at that spin, aiming at forces under 0.05 eV/Å. Each method was then made self-consistent at that one structure and spin, from HSE06's orbitals. The contact term includes VASP's perturbative term for the core's polarisation at N and O, which VASP finds with a GGA's potential in every method. It leaves out the frozen core's polarisation at Si. The calculation is scalar-relativistic, with no spin–orbit coupling, and so has no g shift and no orbital term. It has no vibrations either. Nuclear spins, moments and abundances are from EasySpin's table, after Stone (IAEA INDC(NDS)-0658 and 0650).", "lab_check": "For nuclei other than transition-metal guests' own, the method passed its check against 73 measured couplings of 45 centres: HSE06's median error in a coupling's size was 7%, with 65 within 30%. DD-PBE0's was 7%, r²SCAN's 10% and PBEsol's 19%. HSE06's median error in 16 measured quadrupole couplings' sizes was 8%, and 58 of 71 centres had the point group of their source's model. Signs weren't checked, and many of the measured values were read from abstracts or from others' tables. Another 8 measured centres have no finished calculation.", "known_error": "In tests in HSE06 on a few centres, the largest coupling of the atom with the most spin changed by up to 7% in a cell twice as large (5 centres, in SiC, AlN, Si₃N₄ and HfO₂), by up to 3% with a higher cutoff and finer grids (9 centres), and by under 1% when relaxed further (10). In the first two of those tests, weaker couplings changed by up to 11% and 6%. All of those were at the Γ point. For five more centres in smaller cells of InGaZnO₄, In₂O₃ and ZnO, three of them at a mean-value point, the higher cutoff and finer grids changed none by over 4%. In narrower gaps the spin reaches further, and the errors are larger: for Se⁺ in Si, in PBEsol, 512 sites on a mesh changed the nearest Si's coupling by about 20%, and a weaker one by over a factor of two. Each PAW file was tested on a few small radicals or free ions, against all-electron X2C in PySCF in the same functional, with the coupling's operator by our own code. Each isotope below has VASP's error in a for the worst test with s-like spin, and for the worst with pure p or d spin, whose a comes from polarisation alone, where there was such a test. Those errors are percentages of the all-electron HSE06 value, and a positive one lies on the side away from zero. With p or d spin, much of r²SCAN's and PBEsol's difference from HSE06 in a is this error in the core's treatment, so b and the atoms' spins compare the functionals more fairly. The field gradients weren't tested in that way. Quadrupole couplings of B, Zn, Ga, Ge and In may be somewhat off. Searching 61 defects again, with three times the random moves, found a lower state at 7 of their 183 stable charges (4%).", "definitions": "Couplings are for H = S·A·I, with the state's whole spin S, and include the sign of the isotope's magnetic moment. The isotropic part a is the contact term. The axial part b is half of the dipolar principal value of largest size, so an axial tensor has a + 2b along its axis and a − b across it. At g = 2, 28.0 MHz splits a line by 1 mT. Vzz is the electric field gradient's principal value of largest size, and η is |Vxx − Vyy|/|Vzz|. In the methods other than HSE06, b and Vzz are from the principal values whose axes lie nearest to HSE06's. An atom's spin is the net spin, in electrons, of all the space that is nearer to it than to any other atom, so a vacancy's is shared among its neighbours. The parts by angular momentum are those within its PAW sphere, which misses much of a diffuse orbital and can take in some of a neighbour's. Places are in Å from the defect's middle. They and the axes are in the Cartesian frame of the primitive cell below. A small v is a vacancy.", "notes": ["DD-PBE0 gathers the spin more tightly, and has a force of 0.5 eV/Å at this structure. In a host that screens so weakly HSE06 can still spread a hole too far."], "structure_in_HSE06": {"in_words": "One N lies on a 2-fold site of O, with 2 Si at 1.80 to 1.81 Å.", "atoms_as_element_x_y_z_spin": ["N 0.00 0.00 0.00 1.76", "Si 0.62 -1.45 0.86 0.00", "Si -1.05 0.85 -1.20 -0.01"]}, "spin_on_all_atoms_by_element": {"HSE06": {"N": 1.76, "O": 0.25, "Si": -0.01}, "DD-PBE0": {"N": 1.82, "O": 0.18, "Si": -0.01}, "r²SCAN": {"N": 1.7, "O": 0.32, "Si": -0.02}, "PBEsol": {"N": 1.58, "O": 0.43, "Si": 0.0}}, "isotopes": {"¹⁴N": {"I": "1", "γ/2π_MHz/T": 3.078, "Q_barn": 0.02044, "natural_abundance_percent": 99.632, "tests_on_radicals": {"with s-like spin": {"all_electron_a_in_HSE06_MHz": 127, "VASP's_error_percent": {"HSE06": 2, "r²SCAN": 13, "PBEsol": 5}}, "with pure p spin": {"all_electron_a_in_HSE06_MHz": 26.2, "VASP's_error_percent": {"HSE06": 6, "r²SCAN": 67, "PBEsol": 22}}, "VASP's_error_in_b_in_HSE06_percent": 3}}, "²⁹Si": {"I": "1/2", "γ/2π_MHz/T": -8.465, "natural_abundance_percent": 4.6832, "tests_on_radicals": {"with s-like spin": {"all_electron_a_in_HSE06_MHz": -416, "VASP's_error_percent": {"HSE06": 1, "r²SCAN": -5, "PBEsol": 2}}, "with pure p spin": {"all_electron_a_in_HSE06_MHz": -145, "VASP's_error_percent": {"HSE06": 3, "r²SCAN": -15, "PBEsol": 8}}, "VASP's_error_in_b_in_HSE06_percent": -1}}, "¹⁷O": {"I": "5/2", "γ/2π_MHz/T": -5.774, "Q_barn": -0.0256, "natural_abundance_percent": 0.038, "tests_on_radicals": {"with s-like spin": {"all_electron_a_in_HSE06_MHz": -275, "VASP's_error_percent": {"HSE06": 3, "r²SCAN": 15, "PBEsol": 6}}, "with pure p spin": {"all_electron_a_in_HSE06_MHz": -58.8, "VASP's_error_percent": {"HSE06": 5, "r²SCAN": 69, "PBEsol": 19}}, "VASP's_error_in_b_in_HSE06_percent": 2}}}, "about_the_shells": "No symmetry was imposed on the runs. The approximate point group has those of the crystal's operations that keep the nearby atoms within 0.07 Å (0.2 Å in a flexible network, if its bonds match), and the main spins and their couplings within 15%, in HSE06 or on a mesh if one was run. Spins and tensors are averaged over it, since the supercell and its k-point often have less symmetry than the defect. Where they split like nuclei by more than that, the group found is too low. A shell is the nuclei of one element that lie about as far from the defect's middle and whose principal values match within about 5% of the largest, by symmetry or by chance. Its values are their mean, and its place, neighbours and axis are those of one of them. Only the defect's own atoms, those with the most spin and the most strongly coupled are given, and none that lies nearly as close to the defect's image in the next cell. The values are for one frozen structure, whose spin can be gathered on fewer atoms than ESR finds. A real centre that hops or tunnels between like distortions shows their average, and one on another of the host's sites may differ.", "approximate_point_group": "C1", "shells": [{"nucleus": "¹⁴N", "count": 1, "role": "the defect's own and the one with the most spin in HSE06", "place_Å": "0.00 0.00 0.00", "neighbours": "2 Si at 1.80 to 1.81 Å", "spin_on_each_atom": {"HSE06": 1.762, "DD-PBE0": 1.825, "r²SCAN": 1.703, "PBEsol": 1.576}, "spin_in_its_sphere_in_HSE06": {"s": 0.042, "p": 1.154}, "isotropic_a_MHz": {"HSE06": 27.0, "DD-PBE0": 32.6, "r²SCAN": 51.4, "PBEsol": 19.8}, "core's_part_of_a_in_HSE06_MHz": -43.3, "axial_b_MHz": {"HSE06": -21.9, "DD-PBE0": -22.5, "r²SCAN": -21.3, "PBEsol": -19.2}, "principal_values_in_HSE06_MHz": [49.5, 48.4, -16.9], "axis_of_b_in_HSE06": "-0.48 0.65 -0.59", "quadrupole_coupling_eQVzz/h_MHz": {"HSE06": -4.53, "DD-PBE0": -4.76, "r²SCAN": -4.27, "PBEsol": -3.64}, "η_in_HSE06": 0.03}, {"nucleus": "²⁹Si", "count": 1, "place_Å": "0.62 -1.45 0.86", "from_the_nearest_atom_with_the_most_spin_Å": 1.8, "neighbours": "3 O at 1.58 to 1.59 Å and 1 N at 1.80 Å", "spin_on_each_atom": {"HSE06": -0.004, "DD-PBE0": -0.005, "r²SCAN": -0.011, "PBEsol": -0.003}, "spin_in_its_sphere_in_HSE06": {"s": -0.005, "p": -0.013, "d": 0.001}, "isotropic_a_MHz": {"HSE06": 22.7, "DD-PBE0": 24.4, "r²SCAN": 25.9, "PBEsol": 21.3}, "axial_b_MHz": {"HSE06": -0.7, "DD-PBE0": -0.67, "r²SCAN": -0.57, "PBEsol": -0.7}, "principal_values_in_HSE06_MHz": [23.4, 23.4, 21.3], "axis_of_b_in_HSE06": "0.61 -0.39 0.69"}, {"nucleus": "²⁹Si", "count": 1, "place_Å": "-1.05 0.85 -1.20", "from_the_nearest_atom_with_the_most_spin_Å": 1.81, "neighbours": "3 O at 1.58 to 1.59 Å and 1 N at 1.81 Å", "spin_on_each_atom": {"HSE06": -0.007, "DD-PBE0": -0.007, "r²SCAN": -0.015, "PBEsol": -0.006}, "spin_in_its_sphere_in_HSE06": {"s": -0.005, "p": -0.014, "d": -0.001}, "isotropic_a_MHz": {"HSE06": 21.5, "DD-PBE0": 23.0, "r²SCAN": 24.6, "PBEsol": 20.3}, "axial_b_MHz": {"HSE06": -0.44, "DD-PBE0": -0.39, "r²SCAN": -0.18, "PBEsol": -0.41}, "principal_values_in_HSE06_MHz": [22.1, 21.7, 20.6], "axis_of_b_in_HSE06": "-0.44 0.67 -0.59"}, {"nucleus": "¹⁷O", "count": 1, "place_Å": "0.64 -2.46 -0.36", "from_the_nearest_atom_with_the_most_spin_Å": 2.57, "neighbours": "2 Si at 1.59 to 1.63 Å", "spin_on_each_atom": {"HSE06": 0.049, "DD-PBE0": 0.038, "r²SCAN": 0.06, "PBEsol": 0.074}, "spin_in_its_sphere_in_HSE06": {"s": 0.003, "p": 0.043}, "isotropic_a_MHz": {"HSE06": -10.5, "DD-PBE0": -10.5, "r²SCAN": -12.0, "PBEsol": -9.73}, "core's_part_of_a_in_HSE06_MHz": 3.47, "axial_b_MHz": {"HSE06": -3.96, "DD-PBE0": -3.27, "r²SCAN": -4.72, "PBEsol": -5.31}, "principal_values_in_HSE06_MHz": [-18.4, -7.26, -5.85], "axis_of_b_in_HSE06": "-0.21 0.92 -0.34", "quadrupole_coupling_eQVzz/h_MHz": {"HSE06": -4.98, "DD-PBE0": -5.16, "r²SCAN": -4.6, "PBEsol": -4.45}, "η_in_HSE06": 0.26}, {"nucleus": "¹⁷O", "count": 1, "place_Å": "-1.90 -0.38 -1.73", "from_the_nearest_atom_with_the_most_spin_Å": 2.6, "neighbours": "2 Si at 1.59 to 1.64 Å", "spin_on_each_atom": {"HSE06": 0.062, "DD-PBE0": 0.048, "r²SCAN": 0.077, "PBEsol": 0.093}, "spin_in_its_sphere_in_HSE06": {"s": 0.002, "p": 0.057}, "isotropic_a_MHz": {"HSE06": -5.99, "DD-PBE0": -6.65, "r²SCAN": -7.52, "PBEsol": -4.3}, "core's_part_of_a_in_HSE06_MHz": 4.73, "axial_b_MHz": {"HSE06": -5.41, "DD-PBE0": -4.4, "r²SCAN": -6.5, "PBEsol": -7.26}, "principal_values_in_HSE06_MHz": [-16.8, -1.23, 0.08], "axis_of_b_in_HSE06": "0.70 -0.26 0.67", "quadrupole_coupling_eQVzz/h_MHz": {"HSE06": -5.01, "DD-PBE0": -5.22, "r²SCAN": -4.64, "PBEsol": -4.48}, "η_in_HSE06": 0.09}, {"nucleus": "¹⁷O", "count": 1, "place_Å": "-0.01 1.41 -2.25", "from_the_nearest_atom_with_the_most_spin_Å": 2.66, "neighbours": "2 Si at 1.58 to 1.63 Å", "spin_on_each_atom": {"HSE06": 0.028, "DD-PBE0": 0.02, "r²SCAN": 0.035, "PBEsol": 0.046}, "spin_in_its_sphere_in_HSE06": {"s": 0.001, "p": 0.025}, "isotropic_a_MHz": {"HSE06": -3.63, "DD-PBE0": -3.59, "r²SCAN": -4.38, "PBEsol": -3.17}, "core's_part_of_a_in_HSE06_MHz": 2.05, "axial_b_MHz": {"HSE06": -2.43, "DD-PBE0": -1.93, "r²SCAN": -3.04, "PBEsol": -3.58}, "principal_values_in_HSE06_MHz": [-8.5, -1.54, -0.85], "axis_of_b_in_HSE06": "0.53 -0.45 0.72", "quadrupole_coupling_eQVzz/h_MHz": {"HSE06": -5.03, "DD-PBE0": -5.19, "r²SCAN": -4.71, "PBEsol": -4.58}, "η_in_HSE06": 0.21}, {"nucleus": "¹⁷O", "count": 1, "place_Å": "-0.48 -1.76 1.96", "from_the_nearest_atom_with_the_most_spin_Å": 2.67, "neighbours": "2 Si at 1.58 to 1.63 Å", "spin_on_each_atom": {"HSE06": 0.041, "DD-PBE0": 0.032, "r²SCAN": 0.051, "PBEsol": 0.062}, "spin_in_its_sphere_in_HSE06": {"s": 0.001, "p": 0.038}, "isotropic_a_MHz": {"HSE06": -0.67, "DD-PBE0": -1.24, "r²SCAN": -1.52, "PBEsol": 0.36}, "core's_part_of_a_in_HSE06_MHz": 3.22, "axial_b_MHz": {"HSE06": -3.49, "DD-PBE0": -2.91, "r²SCAN": -4.1, "PBEsol": -4.44}, "principal_values_in_HSE06_MHz": [-7.65, 3.53, 2.11], "axis_of_b_in_HSE06": "-0.15 0.76 -0.63", "quadrupole_coupling_eQVzz/h_MHz": {"HSE06": -5.32, "DD-PBE0": -5.48, "r²SCAN": -5.01, "PBEsol": -4.91}, "η_in_HSE06": 0.37}, {"nucleus": "¹⁷O", "count": 1, "place_Å": "-1.88 1.89 -0.35", "from_the_nearest_atom_with_the_most_spin_Å": 2.69, "neighbours": "2 Si at 1.58 to 1.64 Å", "spin_on_each_atom": {"HSE06": 0.028, "DD-PBE0": 0.021, "r²SCAN": 0.036, "PBEsol": 0.046}, "spin_in_its_sphere_in_HSE06": {"p": 0.026}, "isotropic_a_MHz": {"HSE06": -0.65, "DD-PBE0": -0.94, "r²SCAN": -1.2, "PBEsol": 0.02}, "core's_part_of_a_in_HSE06_MHz": 2.2, "axial_b_MHz": {"HSE06": -2.52, "DD-PBE0": -2.04, "r²SCAN": -3.08, "PBEsol": -3.53}, "principal_values_in_HSE06_MHz": [-5.69, 2.3, 1.43], "axis_of_b_in_HSE06": "-0.54 0.64 -0.55", "quadrupole_coupling_eQVzz/h_MHz": {"HSE06": -5.32, "DD-PBE0": -5.46, "r²SCAN": -5.01, "PBEsol": -4.94}, "η_in_HSE06": 0.22}], "zero_field_splitting": {"about": "It's for H = D(Sz² − S(S+1)/3) + E(Sx² − Sy²), and has only the electrons' magnetic dipole interaction, in one spin-polarised determinant. That leaves out spin–orbit coupling, which matters beside heavier atoms, or where two spins share one atom or a diatomic. It isn't corrected for spin contamination, which can change it by tens of per cent. A D or an E under about 150 MHz can be wholly the supercell's, and where E is near D/3, D's sign means little. Unless symmetry makes it zero, a small E beside a large D is rough, and is given only as a bound. It missed its check against 8 measured centres in diamond, SiC and h-BN: HSE06's median error in D's size was 42%, with 6 too large, and PBEsol's was 23%.", "D_MHz": {"HSE06": 49897, "DD-PBE0": 53616, "r²SCAN": 48730, "PBEsol": 38264}, "size_of_E_MHz": {"HSE06": "under 620", "DD-PBE0": "under 670", "r²SCAN": "under 630", "PBEsol": "under 480"}, "axis_in_HSE06": "-0.48 0.65 -0.59"}, "agreement_between_methods": {"about": "Each is against HSE06. The overlap is 1 − Σ|s − s′|/Σ(|s| + |s′|) over all atoms, and is 1 where their spins are the same. The counts and the mean are over the shells above that have a principal value of 5 MHz or more in HSE06, and the mean is of the changes' sizes, in the principal value whose axis lies nearest to that of HSE06's largest.", "DD-PBE0": {"overlap_of_the_atoms'_spins": 0.97, "shells_with_the_same_sign_of_a": "8 of 8", "same_strongest_shell": true, "mean_change_in_the_largest_principal_value_percent": 9}, "r²SCAN": {"overlap_of_the_atoms'_spins": 0.96, "shells_with_the_same_sign_of_a": "8 of 8", "same_strongest_shell": true, "mean_change_in_the_largest_principal_value_percent": 24}, "PBEsol": {"overlap_of_the_atoms'_spins": 0.91, "shells_with_the_same_sign_of_a": "6 of 8", "same_strongest_shell": true, "mean_change_in_the_largest_principal_value_percent": 14}}, "host_crystal": {"space_group": "P3_221", "primitive_cell_Å": ["4.9192 0.0000 0.0000", "-2.4596 4.2602 0.0000", "0.0000 0.0000 5.4160"], "supercell_matrix": [[-2, 1, 0], [-2, -3, 0], [2, 1, 2]], "nearest_image_Å": 13}, "run_times": ["a rough start in PBEsol or PBEsol+U, an HSE06 relaxation, and the couplings in HSE06 and then in the three other methods, in VASP (144 atoms): 5,777 s on 16 vCPUs (AMD EPYC)."]}